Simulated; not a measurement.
{"formula": "Rb2TeS2", "space_group": "Cmc2_1", "property": "Bader charges", "method": {"name": "r²SCAN+rVV10, with Bader's analysis of the density", "program": "our DFT code", "known_error": "In our tests on over 100 crystals, our DFT code's and VASP's mean charges of an element differed by 0.01 e in the median, and by about 0.3 e at most, in perchlorates, where our DFT code's match a calculation with all the electrons."}, "notes": ["A Bader charge is not an oxidation state: in a salt it's usually smaller, and in an alloy it also counts how the atoms share the space.", "Our own script averages the atoms' charges, and gives any maximum of the density on a bond between two like atoms of a non-metal or metalloid to those atoms.", "The values leave out spin–orbit coupling.", "The remaining notes are on the crystal's structure and ground state.", "The gap in r²SCAN+rVV10 is typically 20 to 30% too narrow, by our tests."], "values": {"mean_charges_e": {"Rb": 0.8, "Te": 0.38, "S": -0.99}, "mean_basin_volumes_Å3": {"Rb": 27.8, "Te": 35.0, "S": 33.9}}, "structure": {"cell": {"a": 7.621, "b": 10.672, "c": 7.789}, "sites": [["Rb", "4a", 0, 0.0713, 0], ["Rb", "4a", 0, 0.3945, 0.1932], ["Te", "4a", 0, 0.2801, 0.6434], ["S", "8b", 0.2405, 0.3402, 0.8309]], "relaxed_in": "r²SCAN+rVV10", "starting_structure": "a calculated one, made by putting other elements into a structure from the Materials Project or the Crystallography Open Database and relaxing it with the learned potential PET-OMat"}, "ground_state": {"method": "r²SCAN+rVV10", "program": "our DFT code", "energy_above_hull_meV_per_atom": 0, "magnetic_order": "none"}, "run_times": {"this_property": ["Our DFT code, r²SCAN+rVV10 single point with Bader charges (10 atoms, 128 k-points): 38 s on 4 vCPUs (Intel Xeon)."]}}